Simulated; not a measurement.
{"formula": "Cu3GaV4O14", "space_group": "P1", "property": "magnetic ordering temperature, exchange couplings and magnons", "method": {"name": "r²SCAN+U (U = 3 eV on Cu and 1 eV on V) fit to collinear orders' energies, with a classical Monte Carlo", "program": "The DFT code and UppASD 6.0.2", "known_error": "Our tests had too few crystals with such spins to give its error."}, "notes": ["These values belong to the calculated collinear order, which may well not be the real one, and another order would have others.", "The couplings are from the energies of collinear orders, with the relaxed crystal held. 23 runs were made, in cells of up to 44 atoms. The k-meshes have 32 to 84 points.", "The Curie–Weiss temperature is much rougher than an ordering temperature, and can have the wrong sign where couplings compete.", "With the same couplings, quantum spins S would have mean-field and Curie–Weiss temperatures (S + 1)/S times as large as these classical ones.", "With a U the couplings and magnons may still be too strong. Classical spins order too low, which can hide that in the temperature.", "An element's sites are numbered as they come in the structure.", "The remaining notes are on the crystal's structure and ground state.", "In our tests on ten oxides and oxychlorides of divalent Cu, the gap in r²SCAN with a U missed measured ones by 0.4 eV on average, and was from 1.0 too narrow to 0.4 too wide.", "r²SCAN+U can choose the wrong magnetic order, or give one to a crystal that really has none."], "caution": "Some of these results are doubtful; see the notes after them.", "structure": {"cell": {"a": 5.465, "b": 5.602, "c": 10.056, "alpha": 104.86, "beta": 102.89, "gamma": 94.57}, "sites": [["Cu", "1a", 0, 0, 0], ["Cu", "1a", 0.1712, 0.8856, 0.5114], ["Cu", "1a", 0.644, 0.6426, 0.5428], ["Ga", "1a", 0.8045, 0.4989, 0.0418], ["V", "1a", 0.3949, 0.7746, 0.2267], ["V", "1a", 0.3991, 0.7343, 0.8141], ["V", "1a", 0.8585, 0.2508, 0.3097], ["V", "1a", 0.8992, 0.2538, 0.728], ["O", "1a", 0.0532, 0.087, 0.388], ["O", "1a", 0.095, 0.7462, 0.1186], ["O", "1a", 0.2785, 0.9586, 0.9056], ["O", "1a", 0.1888, 0.4516, 0.7735], ["O", "1a", 0.3862, 0.7317, 0.3874], ["O", "1a", 0.4233, 0.7941, 0.6548], ["O", "1a", 0.546, 0.0778, 0.255], ["O", "1a", 0.556, 0.5651, 0.1427], ["O", "1a", 0.6858, 0.7049, 0.9183], ["O", "1a", 0.6772, 0.3694, 0.6318], ["O", "1a", 0.8644, 0.5332, 0.4237], ["O", "1a", 0.8234, 0.2352, 0.8862], ["O", "1a", 0.9332, 0.9668, 0.6293], ["O", "1a", 0.9441, 0.2862, 0.159]], "relaxed_in": "r²SCAN+U (U = 3 eV on Cu and 1 eV on V)", "starting_structure": "a guess, made by putting other elements into another crystal's structure, and relaxing or resizing it with learned potentials"}, "values": {"curie_temperature_K": null}, "ground_state": {"method": "r²SCAN+U", "program": "dft", "energy_above_hull_meV_per_atom": 9, "magnetic_order": "ferromagnetic", "kind_of_order_is_decided_in_this_method": false}, "notes_on_the_results": {"notes": ["The fit is too poor for any of the figures below to be given as a value. Such a misfit comes from couplings of more than two spins, from orbitals that are filled differently in different orders, or from longer couplings than could be fitted.", "They are fitted to E = −Σ J e·e over pairs of unit vectors, so a positive J favours parallel spins. There are 8 couplings, out to 9.2 Å, which take in those of longer bonds. Of the couplings, 4 are too small to tell from none, and taken as none. The fit has no separate term for 2 bonds within that reach, the shortest at 5.60 Å, so their couplings are either missing or taken in by others. The fit misses the energies by 1.0 meV per spin, where those energies span 7.6 meV per spin. The spins are Cu2 1.0 and Cu3 1.0 μB, by the orders' net moments.", "The chief couplings in meV, each with the first atom's number of such neighbours: Cu2–Cu3 +1.21 (1 at 3.20 Å), +1.46 (1 at 4.69 Å), +1.76 (1 at 5.30 Å); Cu2–Cu2 +1.67 (2 at 5.60 Å).", "All of one atom's couplings add up to: Cu2 +7.76, Cu3 +4.43 meV.", "In the model this order is stable against every small turn, so no spiral, canting or other order lies lower.", "In a classical Monte Carlo (UppASD) it orders at 9.9 K, against 25 K in mean field. In one direction its order has next to no stiffness, since its layers or chains are hardly coupled or since couplings cancel, and a lone layer or chain of such spins never quite orders. So the Monte Carlo's figure is only an estimate: the temperature at which the order spreads across the finite sample that was simulated, or across one of its layers. Whether and where the real crystal orders would depend on its anisotropy and on quantum fluctuations, which are left out. The Curie–Weiss temperature is +24 K for these classical spins.", "Magnons, by UppASD's linear spin-wave theory without anisotropy: their band is 23 meV wide, and some spins twist almost freely, at least in one direction, so no stiffness is given for the long waves.", "The remaining notes are on the crystal's structure and ground state.", "The crystal's relaxation moved far from the starting structure.", "The magnetic order is undecided, since the lowest states are too close to rank with confidence.", "The gap depends on the order: in r²SCAN+U and on the same k-points, another state, with opposed spins and no net moment, has a gap that is 0.19 eV wider."]}, "run_times": {"this_property": ["r²SCAN+U single point, 23 runs (spin-polarised): from 38 s (22 atoms, 84 k-points) to 86 s (44 atoms, 36 k-points) on 16 vCPUs (AMD EPYC), summing to 25 min.", "UppASD, classical Heisenberg Monte Carlo temperature scan with the model's ground state and spin waves (2 spins and 4 couplings per cell, supercells of some thousands of spins): 37 s on 16 vCPUs (AMD EPYC).", "Together these used 6.9 vCPU-hours."]}}